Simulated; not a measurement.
{"formula": "Cu2CdSnS4", "space_group": "Pmn2_1", "property": "self-trapping of a carrier as a small polaron", "of": {"carrier": "hole"}, "method": {"name": "r²SCAN supercell at one k-point, searched from several distortions in PBEsol, with the carrier's self-interaction avoided by taking its energy from an orbital of the distorted, neutral cell and its forces from a run with a twentieth of it", "program": "VASP 6.6.1, with our DFT code for the permittivities", "known_error": "In 34 cases in oxides and halides, of which only three were free holes, it agreed with measurement on whether a carrier traps itself."}, "notes": ["A starting distortion around a single atom was calculated for Cu and S, and for no other element.", "Only a few of the crystal's bonds and sites were distorted, so a trap elsewhere isn't ruled out.", "The values leave out spin–orbit coupling.", "The remaining notes are on the crystal's structure and ground state.", "r²SCAN puts Cu's and Ag's filled d levels too high, so such a compound's gap is typically 0.6 to 1.1 eV too narrow, and can close."], "caution": "Some of these results are doubtful; see the notes after them.", "structure": {"cell": {"a": 7.853, "b": 6.719, "c": 6.43}, "sites": [["Cu", "4b", 0.2504, 0.1677, 0], ["Cd", "2a", 0, 0.3335, 0.5015], ["Sn", "2a", 0, 0.6737, 0.9994], ["S", "2a", 0, 0.3235, 0.8981], ["S", "2a", 0, 0.6951, 0.3787], ["S", "4b", 0.257, 0.1477, 0.3573]], "relaxed_in": "r²SCAN", "starting_structure": "a guess, made by putting other elements into a known structure and scaling its cell"}, "values": {"trapping_energy_eV": 0.0}, "ground_state": {"method": "r²SCAN", "program": "our DFT code", "energy_above_hull_meV_per_atom": 9, "magnetic_order": "none"}, "notes_on_the_results": {"notes": ["The supercell has 64 atoms, and its images lie 12.2 Å apart. In that cell, at one mean-value k-point, away from Γ, VASP relaxed seven starting distortions with PBEsol, in which none bound the hole, and then the likeliest of them with r²SCAN. In r²SCAN, at that k-point, the undistorted cell's highest filled orbital is 68% on Cu and 29% on S, counting only what lies within spheres about the atoms.", "No self-trapped hole was found. From the likeliest starting structure it spread too far to count as localised in both functionals, even when the forces that it exerts on the atoms were artificially increased. So the trapping energy is given as 0. A large polaron, wider than the cell, isn't ruled out.", "Another form of this crystal is 3 meV per atom lower, so this one may be unstable to a distortion that this supercell can't hold."]}, "run_times": {"this_property": ["Our DFT code, r²SCAN single point (16 atoms, 36 k-points): 21 s on 4 vCPUs (Intel Xeon).", "Our DFT code, r²SCAN DFPT permittivity and Born charges with their ground state (16 atoms, 36 k-points): 6.5 min on 16 vCPUs (Intel Xeon).", "Our DFT code, r²SCAN DFPT Γ-point phonons with their ground state (16 atoms, 36 k-points): 57 min on 16 vCPUs (Intel Xeon)."]}}